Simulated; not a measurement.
{"series": "dissociative adsorption, as a guest atom changes (reaction: NH₃(g) → NH₂* + H*; crystal: GaN; face: (10-10); cover of the other sites: none; at two bonded surface atoms (bare Ga and bare N))", "what_changes": "a guest atom", "about": "These values are gathered from the members' own records, and the series may have further members that aren't given here. A pair of members is compared in the methods that have both. The methods disagree on it if two put it in opposite orders, each by more than any stated margin, and it's otherwise too close to tell if one is within that margin. Signs are counted likewise. A percentage is null where the mean size is within the margin. Agreement between methods doesn't show that they're right.", "quantities": [{"quantity": "the barrier from the lowest earlier minimum on the surface to the saddle, in eV", "methods_and_checks": ["Plane-wave PAW DFT on slabs in the DFT code, with no zero-point terms. A learned potential proposed the structures, r²SCAN+rVV10 converged them, and any other method is a single point on those. This sort of step missed our check against measurements. Against 3 measured activation energies of hydrides' and HCl's sticking on Si(001) and Ge(001), with zero-point terms added and the lowest of our mechanisms for each, r²SCAN+rVV10 was off by 0.33 eV on average (98% of their mean size), and too low in each. On the same structures the error was 0.26 eV (77%) in HSE06-D3(BJ), 0.21 eV (62%) in rev-vdW-DF2, 0.19 eV (57%) in RPBE. An apparent activation energy of sticking is only a rough measure of the saddle's energy from the gas. RPBE has no dispersion term, so can put a state that dispersion binds, as it does a large adsorbed molecule, far too high. The methods' agreement is therefore also counted without it."], "members": [{"member": "none", "note": "Its own record lists a doubt. In its lowest product a fragment is also bonded to a further atom of the surface, and other members may have missed such a form.", "r²SCAN+rVV10": 0.85, "HSE06-D3(BJ)": 0.84, "rev-vdW-DF2": 0.83, "RPBE": 0.81, "ωB97M-V": 0.93}, {"member": "with one Al atom in the nearest like top site that isn't bonded to the site", "note": "Its own record lists a doubt. In its lowest product a fragment is also bonded to a further atom of the surface, and other members may have missed such a form.", "r²SCAN+rVV10": 1.22, "HSE06-D3(BJ)": 1.2, "rev-vdW-DF2": 1.21, "RPBE": 1.18, "ωB97M-V": 1.26}, {"member": "with one In atom in the nearest like top site that isn't bonded to the site", "note": "Its own record lists a doubt.", "r²SCAN+rVV10": 0.93, "HSE06-D3(BJ)": 0.91, "rev-vdW-DF2": 0.91, "RPBE": 0.88, "ωB97M-V": 0.99}, {"member": "with one Mg atom in the nearest like top site that isn't bonded to the site", "note": "Its own record lists a doubt.", "r²SCAN+rVV10": 0.93, "HSE06-D3(BJ)": 0.91, "rev-vdW-DF2": 0.91, "RPBE": 0.87}, {"member": "with one Sc atom in the nearest like top site that isn't bonded to the site", "note": "Its own record lists a doubt.", "r²SCAN+rVV10": 0.95, "HSE06-D3(BJ)": 0.92, "rev-vdW-DF2": 0.92, "RPBE": 0.89, "ωB97M-V": 1.01}, {"member": "with one Si atom in the nearest like top site that isn't bonded to the site", "note": "Its own record lists a doubt.", "r²SCAN+rVV10": 1.1, "HSE06-D3(BJ)": 1.1, "rev-vdW-DF2": 1.15, "RPBE": 1.05}], "agreement": {"margin": 0.03, "all methods but RPBE": {"on_each_member's_sign": {"agree": 6, "disagree": 0}, "on_each_pair's_order": {"agree": 12, "disagree": 0, "too_close_to_tell": 3}}, "all methods": {"on_each_member's_sign": {"agree": 6, "disagree": 0}, "on_each_pair's_order": {"agree": 12, "disagree": 0, "too_close_to_tell": 3}}, "HSE06-D3(BJ) against r²SCAN+rVV10": {"on_each_member's_sign": {"agree": 6, "disagree": 0}, "on_each_pair's_order": {"agree": 12, "disagree": 0, "too_close_to_tell": 3}, "mean_difference": -0.0167, "mean_absolute_difference_as_percent_of_the_mean_size": 1.7, "mean_absolute_difference_in_changes_between_members_as_percent_of_their_mean_size": 7.6}, "rev-vdW-DF2 against r²SCAN+rVV10": {"on_each_member's_sign": {"agree": 6, "disagree": 0}, "on_each_pair's_order": {"agree": 12, "disagree": 0, "too_close_to_tell": 3}, "mean_difference": -0.00833, "mean_absolute_difference_as_percent_of_the_mean_size": 2.5, "mean_absolute_difference_in_changes_between_members_as_percent_of_their_mean_size": 18.1}, "ωB97M-V against r²SCAN+rVV10": {"on_each_member's_sign": {"agree": 4, "disagree": 0}, "on_each_pair's_order": {"agree": 5, "disagree": 0, "too_close_to_tell": 1}, "mean_difference": 0.06, "mean_absolute_difference_as_percent_of_the_mean_size": 6.1, "mean_absolute_difference_in_changes_between_members_as_percent_of_their_mean_size": 10.6}, "RPBE against r²SCAN+rVV10": {"on_each_member's_sign": {"agree": 6, "disagree": 0}, "on_each_pair's_order": {"agree": 12, "disagree": 0, "too_close_to_tell": 3}, "mean_difference": -0.05, "mean_absolute_difference_as_percent_of_the_mean_size": 5.0, "mean_absolute_difference_in_changes_between_members_as_percent_of_their_mean_size": 6.7}}}, {"quantity": "the largest rise on the whole way from the reactants to the products, any desorption included, in eV", "methods_and_checks": ["Plane-wave PAW DFT on slabs in the DFT code, with no zero-point terms. A learned potential proposed the structures, r²SCAN+rVV10 converged them, and any other method is a single point on those. This sort of step missed our check against measurements. Against 3 measured activation energies of hydrides' and HCl's sticking on Si(001) and Ge(001), with zero-point terms added and the lowest of our mechanisms for each, r²SCAN+rVV10 was off by 0.33 eV on average (98% of their mean size), and too low in each. On the same structures the error was 0.26 eV (77%) in HSE06-D3(BJ), 0.21 eV (62%) in rev-vdW-DF2, 0.19 eV (57%) in RPBE. An apparent activation energy of sticking is only a rough measure of the saddle's energy from the gas. RPBE has no dispersion term, so can put a state that dispersion binds, as it does a large adsorbed molecule, far too high. The methods' agreement is therefore also counted without it."], "members": [{"member": "none", "note": "Its own record lists a doubt. In its lowest product a fragment is also bonded to a further atom of the surface, and other members may have missed such a form.", "r²SCAN+rVV10": 0.85, "HSE06-D3(BJ)": 0.84, "rev-vdW-DF2": 0.83, "RPBE": 0.81, "ωB97M-V": 0.93}, {"member": "with one Al atom in the nearest like top site that isn't bonded to the site", "note": "Its own record lists a doubt. In its lowest product a fragment is also bonded to a further atom of the surface, and other members may have missed such a form.", "r²SCAN+rVV10": 1.22, "HSE06-D3(BJ)": 1.2, "rev-vdW-DF2": 1.21, "RPBE": 1.18, "ωB97M-V": 1.26}, {"member": "with one In atom in the nearest like top site that isn't bonded to the site", "note": "Its own record lists a doubt.", "r²SCAN+rVV10": 0.93, "HSE06-D3(BJ)": 0.91, "rev-vdW-DF2": 0.91, "RPBE": 0.88, "ωB97M-V": 0.99}, {"member": "with one Mg atom in the nearest like top site that isn't bonded to the site", "note": "Its own record lists a doubt.", "r²SCAN+rVV10": 0.93, "HSE06-D3(BJ)": 0.91, "rev-vdW-DF2": 0.91, "RPBE": 0.87}, {"member": "with one Sc atom in the nearest like top site that isn't bonded to the site", "note": "Its own record lists a doubt.", "r²SCAN+rVV10": 0.95, "HSE06-D3(BJ)": 0.92, "rev-vdW-DF2": 0.92, "RPBE": 0.89, "ωB97M-V": 1.01}, {"member": "with one Si atom in the nearest like top site that isn't bonded to the site", "note": "Its own record lists a doubt.", "r²SCAN+rVV10": 1.1, "HSE06-D3(BJ)": 1.1, "rev-vdW-DF2": 1.15, "RPBE": 1.05}], "agreement": {"margin": 0.03, "all methods but RPBE": {"on_each_member's_sign": {"agree": 6, "disagree": 0}, "on_each_pair's_order": {"agree": 12, "disagree": 0, "too_close_to_tell": 3}}, "all methods": {"on_each_member's_sign": {"agree": 6, "disagree": 0}, "on_each_pair's_order": {"agree": 12, "disagree": 0, "too_close_to_tell": 3}}, "HSE06-D3(BJ) against r²SCAN+rVV10": {"on_each_member's_sign": {"agree": 6, "disagree": 0}, "on_each_pair's_order": {"agree": 12, "disagree": 0, "too_close_to_tell": 3}, "mean_difference": -0.0167, "mean_absolute_difference_as_percent_of_the_mean_size": 1.7, "mean_absolute_difference_in_changes_between_members_as_percent_of_their_mean_size": 7.6}, "rev-vdW-DF2 against r²SCAN+rVV10": {"on_each_member's_sign": {"agree": 6, "disagree": 0}, "on_each_pair's_order": {"agree": 12, "disagree": 0, "too_close_to_tell": 3}, "mean_difference": -0.00833, "mean_absolute_difference_as_percent_of_the_mean_size": 2.5, "mean_absolute_difference_in_changes_between_members_as_percent_of_their_mean_size": 18.1}, "ωB97M-V against r²SCAN+rVV10": {"on_each_member's_sign": {"agree": 4, "disagree": 0}, "on_each_pair's_order": {"agree": 5, "disagree": 0, "too_close_to_tell": 1}, "mean_difference": 0.06, "mean_absolute_difference_as_percent_of_the_mean_size": 6.1, "mean_absolute_difference_in_changes_between_members_as_percent_of_their_mean_size": 10.6}, "RPBE against r²SCAN+rVV10": {"on_each_member's_sign": {"agree": 6, "disagree": 0}, "on_each_pair's_order": {"agree": 12, "disagree": 0, "too_close_to_tell": 3}, "mean_difference": -0.05, "mean_absolute_difference_as_percent_of_the_mean_size": 5.0, "mean_absolute_difference_in_changes_between_members_as_percent_of_their_mean_size": 6.7}}}, {"quantity": "the saddle's energy from the gas, in eV", "methods_and_checks": ["Plane-wave PAW DFT on slabs in the DFT code, with no zero-point terms. A learned potential proposed the structures, r²SCAN+rVV10 converged them, and any other method is a single point on those. This sort of step missed our check against measurements. Against 3 measured activation energies of hydrides' and HCl's sticking on Si(001) and Ge(001), with zero-point terms added and the lowest of our mechanisms for each, r²SCAN+rVV10 was off by 0.33 eV on average (98% of their mean size), and too low in each. On the same structures the error was 0.26 eV (77%) in HSE06-D3(BJ), 0.21 eV (62%) in rev-vdW-DF2, 0.19 eV (57%) in RPBE. An apparent activation energy of sticking is only a rough measure of the saddle's energy from the gas. RPBE has no dispersion term, so can put a state that dispersion binds, as it does a large adsorbed molecule, far too high. The methods' agreement is therefore also counted without it."], "members": [{"member": "none", "note": "Its own record lists a doubt. In its lowest product a fragment is also bonded to a further atom of the surface, and other members may have missed such a form.", "r²SCAN+rVV10": -0.81, "HSE06-D3(BJ)": -0.8, "rev-vdW-DF2": -0.68, "RPBE": -0.24, "ωB97M-V": -0.69}, {"member": "with one Al atom in the nearest like top site that isn't bonded to the site", "note": "Its own record lists a doubt. In its lowest product a fragment is also bonded to a further atom of the surface, and other members may have missed such a form.", "r²SCAN+rVV10": -0.8, "HSE06-D3(BJ)": -0.8, "rev-vdW-DF2": -0.67, "RPBE": -0.23, "ωB97M-V": -0.68}, {"member": "with one In atom in the nearest like top site that isn't bonded to the site", "note": "Its own record lists a doubt.", "r²SCAN+rVV10": -0.76, "HSE06-D3(BJ)": -0.75, "rev-vdW-DF2": -0.63, "RPBE": -0.17, "ωB97M-V": -0.64}, {"member": "with one Mg atom in the nearest like top site that isn't bonded to the site", "note": "Its own record lists a doubt.", "r²SCAN+rVV10": -0.67, "HSE06-D3(BJ)": -0.67, "rev-vdW-DF2": -0.55, "RPBE": -0.11}, {"member": "with one Sc atom in the nearest like top site that isn't bonded to the site", "note": "Its own record lists a doubt.", "r²SCAN+rVV10": -0.67, "HSE06-D3(BJ)": -0.68, "rev-vdW-DF2": -0.55, "RPBE": -0.11, "ωB97M-V": -0.56}, {"member": "with one Si atom in the nearest like top site that isn't bonded to the site", "note": "Its own record lists a doubt.", "r²SCAN+rVV10": -0.87, "HSE06-D3(BJ)": -0.86, "rev-vdW-DF2": -0.73, "RPBE": -0.28}], "agreement": {"margin": 0.03, "all methods but RPBE": {"on_each_member's_sign": {"agree": 6, "disagree": 0}, "on_each_pair's_order": {"agree": 13, "disagree": 0, "too_close_to_tell": 2}}, "all methods": {"on_each_member's_sign": {"agree": 6, "disagree": 0}, "on_each_pair's_order": {"agree": 13, "disagree": 0, "too_close_to_tell": 2}}, "HSE06-D3(BJ) against r²SCAN+rVV10": {"on_each_member's_sign": {"agree": 6, "disagree": 0}, "on_each_pair's_order": {"agree": 13, "disagree": 0, "too_close_to_tell": 2}, "mean_difference": 0.00333, "mean_absolute_difference_as_percent_of_the_mean_size": 0.9, "mean_absolute_difference_in_changes_between_members_as_percent_of_their_mean_size": 9.6}, "rev-vdW-DF2 against r²SCAN+rVV10": {"on_each_member's_sign": {"agree": 6, "disagree": 0}, "on_each_pair's_order": {"agree": 13, "disagree": 0, "too_close_to_tell": 2}, "mean_difference": 0.128, "mean_absolute_difference_as_percent_of_the_mean_size": 16.8, "mean_absolute_difference_in_changes_between_members_as_percent_of_their_mean_size": 8.9}, "ωB97M-V against r²SCAN+rVV10": {"on_each_member's_sign": {"agree": 4, "disagree": 0}, "on_each_pair's_order": {"agree": 5, "disagree": 0, "too_close_to_tell": 1}, "mean_difference": 0.118, "mean_absolute_difference_as_percent_of_the_mean_size": 15.5, "mean_absolute_difference_in_changes_between_members_as_percent_of_their_mean_size": 6.5}, "RPBE against r²SCAN+rVV10": {"on_each_member's_sign": {"agree": 6, "disagree": 0}, "on_each_pair's_order": {"agree": 13, "disagree": 0, "too_close_to_tell": 2}, "mean_difference": 0.573, "mean_absolute_difference_as_percent_of_the_mean_size": 75.1, "mean_absolute_difference_in_changes_between_members_as_percent_of_their_mean_size": 16.4}}}, {"quantity": "the adsorption energy, in eV", "methods_and_checks": ["Plane-wave PAW DFT on slabs in the DFT code, with no zero-point terms. A learned potential proposed the structures, r²SCAN+rVV10 converged them, and any other method is a single point on those. This sort of step missed our check against measurements. Against 3 measured activation energies of hydrides' and HCl's sticking on Si(001) and Ge(001), with zero-point terms added and the lowest of our mechanisms for each, r²SCAN+rVV10 was off by 0.33 eV on average (98% of their mean size), and too low in each. On the same structures the error was 0.26 eV (77%) in HSE06-D3(BJ), 0.21 eV (62%) in rev-vdW-DF2, 0.19 eV (57%) in RPBE. An apparent activation energy of sticking is only a rough measure of the saddle's energy from the gas. RPBE has no dispersion term, so can put a state that dispersion binds, as it does a large adsorbed molecule, far too high. The methods' agreement is therefore also counted without it."], "members": [{"member": "none", "note": "Its own record lists a doubt. In its lowest product a fragment is also bonded to a further atom of the surface, and other members may have missed such a form.", "r²SCAN+rVV10": -1.67, "HSE06-D3(BJ)": -1.64, "rev-vdW-DF2": -1.51, "RPBE": -1.04, "ωB97M-V": -1.62}, {"member": "with one Al atom in the nearest like top site that isn't bonded to the site", "note": "Its own record lists a doubt. In its lowest product a fragment is also bonded to a further atom of the surface, and other members may have missed such a form.", "r²SCAN+rVV10": -2.02, "HSE06-D3(BJ)": -1.99, "rev-vdW-DF2": -1.88, "RPBE": -1.41, "ωB97M-V": -1.94}, {"member": "with one In atom in the nearest like top site that isn't bonded to the site", "note": "Its own record lists a doubt.", "r²SCAN+rVV10": -1.69, "HSE06-D3(BJ)": -1.67, "rev-vdW-DF2": -1.53, "RPBE": -1.05, "ωB97M-V": -1.63}, {"member": "with one Mg atom in the nearest like top site that isn't bonded to the site", "note": "Its own record lists a doubt.", "r²SCAN+rVV10": -1.6, "HSE06-D3(BJ)": -1.58, "rev-vdW-DF2": -1.46, "RPBE": -0.99}, {"member": "with one Sc atom in the nearest like top site that isn't bonded to the site", "note": "Its own record lists a doubt.", "r²SCAN+rVV10": -1.62, "HSE06-D3(BJ)": -1.6, "rev-vdW-DF2": -1.47, "RPBE": -1.0, "ωB97M-V": -1.57}, {"member": "with one Si atom in the nearest like top site that isn't bonded to the site", "note": "Its own record lists a doubt.", "r²SCAN+rVV10": -1.97, "HSE06-D3(BJ)": -1.97, "rev-vdW-DF2": -1.88, "RPBE": -1.33}], "agreement": {"margin": 0.03, "all methods but RPBE": {"on_each_member's_sign": {"agree": 6, "disagree": 0}, "on_each_pair's_order": {"agree": 12, "disagree": 0, "too_close_to_tell": 3}}, "all methods": {"on_each_member's_sign": {"agree": 6, "disagree": 0}, "on_each_pair's_order": {"agree": 12, "disagree": 0, "too_close_to_tell": 3}}, "HSE06-D3(BJ) against r²SCAN+rVV10": {"on_each_member's_sign": {"agree": 6, "disagree": 0}, "on_each_pair's_order": {"agree": 12, "disagree": 0, "too_close_to_tell": 3}, "mean_difference": 0.02, "mean_absolute_difference_as_percent_of_the_mean_size": 1.1, "mean_absolute_difference_in_changes_between_members_as_percent_of_their_mean_size": 5.7}, "rev-vdW-DF2 against r²SCAN+rVV10": {"on_each_member's_sign": {"agree": 6, "disagree": 0}, "on_each_pair's_order": {"agree": 12, "disagree": 0, "too_close_to_tell": 3}, "mean_difference": 0.14, "mean_absolute_difference_as_percent_of_the_mean_size": 7.9, "mean_absolute_difference_in_changes_between_members_as_percent_of_their_mean_size": 13.2}, "ωB97M-V against r²SCAN+rVV10": {"on_each_member's_sign": {"agree": 4, "disagree": 0}, "on_each_pair's_order": {"agree": 5, "disagree": 0, "too_close_to_tell": 1}, "mean_difference": 0.06, "mean_absolute_difference_as_percent_of_the_mean_size": 3.4, "mean_absolute_difference_in_changes_between_members_as_percent_of_their_mean_size": 8.2}, "RPBE against r²SCAN+rVV10": {"on_each_member's_sign": {"agree": 6, "disagree": 0}, "on_each_pair's_order": {"agree": 13, "disagree": 0, "too_close_to_tell": 2}, "mean_difference": 0.625, "mean_absolute_difference_as_percent_of_the_mean_size": 35.5, "mean_absolute_difference_in_changes_between_members_as_percent_of_their_mean_size": 7.9}}}, {"quantity": "the reaction energy, in eV", "methods_and_checks": ["Plane-wave PAW DFT on slabs in the DFT code, with no zero-point terms. A learned potential proposed the structures, r²SCAN+rVV10 converged them, and any other method is a single point on those. This sort of step missed our check against measurements. Against 3 measured activation energies of hydrides' and HCl's sticking on Si(001) and Ge(001), with zero-point terms added and the lowest of our mechanisms for each, r²SCAN+rVV10 was off by 0.33 eV on average (98% of their mean size), and too low in each. On the same structures the error was 0.26 eV (77%) in HSE06-D3(BJ), 0.21 eV (62%) in rev-vdW-DF2, 0.19 eV (57%) in RPBE. An apparent activation energy of sticking is only a rough measure of the saddle's energy from the gas. RPBE has no dispersion term, so can put a state that dispersion binds, as it does a large adsorbed molecule, far too high. The methods' agreement is therefore also counted without it."], "members": [{"member": "none", "note": "Its own record lists a doubt. In its lowest product a fragment is also bonded to a further atom of the surface, and other members may have missed such a form.", "r²SCAN+rVV10": -2.19, "HSE06-D3(BJ)": -2.16, "rev-vdW-DF2": -2.03, "RPBE": -1.57, "ωB97M-V": -2.2}, {"member": "with one Al atom in the nearest like top site that isn't bonded to the site", "note": "Its own record lists a doubt. In its lowest product a fragment is also bonded to a further atom of the surface, and other members may have missed such a form.", "r²SCAN+rVV10": -2.48, "HSE06-D3(BJ)": -2.45, "rev-vdW-DF2": -2.32, "RPBE": -1.87, "ωB97M-V": -2.47}, {"member": "with one In atom in the nearest like top site that isn't bonded to the site", "note": "Its own record lists a doubt.", "r²SCAN+rVV10": -2.62, "HSE06-D3(BJ)": -2.6, "rev-vdW-DF2": -2.39, "RPBE": -1.95, "ωB97M-V": -2.68}, {"member": "with one Mg atom in the nearest like top site that isn't bonded to the site", "note": "Its own record lists a doubt.", "r²SCAN+rVV10": -2.39, "HSE06-D3(BJ)": -2.35, "rev-vdW-DF2": -2.24, "RPBE": -1.84}, {"member": "with one Sc atom in the nearest like top site that isn't bonded to the site", "note": "Its own record lists a doubt.", "r²SCAN+rVV10": -2.84, "HSE06-D3(BJ)": -2.86, "rev-vdW-DF2": -2.62, "RPBE": -2.15, "ωB97M-V": -2.94}, {"member": "with one Si atom in the nearest like top site that isn't bonded to the site", "note": "Its own record lists a doubt.", "r²SCAN+rVV10": -2.11, "HSE06-D3(BJ)": -2.13, "rev-vdW-DF2": -1.91, "RPBE": -1.5}], "agreement": {"margin": 0.03, "all methods but RPBE": {"on_each_member's_sign": {"agree": 6, "disagree": 0}, "on_each_pair's_order": {"agree": 14, "disagree": 0, "too_close_to_tell": 1}}, "all methods": {"on_each_member's_sign": {"agree": 6, "disagree": 0}, "on_each_pair's_order": {"agree": 13, "disagree": 0, "too_close_to_tell": 2}}, "HSE06-D3(BJ) against r²SCAN+rVV10": {"on_each_member's_sign": {"agree": 6, "disagree": 0}, "on_each_pair's_order": {"agree": 14, "disagree": 0, "too_close_to_tell": 1}, "mean_difference": 0.0133, "mean_absolute_difference_as_percent_of_the_mean_size": 1.1, "mean_absolute_difference_in_changes_between_members_as_percent_of_their_mean_size": 9.1}, "rev-vdW-DF2 against r²SCAN+rVV10": {"on_each_member's_sign": {"agree": 6, "disagree": 0}, "on_each_pair's_order": {"agree": 15, "disagree": 0}, "mean_difference": 0.187, "mean_absolute_difference_as_percent_of_the_mean_size": 7.7, "mean_absolute_difference_in_changes_between_members_as_percent_of_their_mean_size": 12.3}, "ωB97M-V against r²SCAN+rVV10": {"on_each_member's_sign": {"agree": 4, "disagree": 0}, "on_each_pair's_order": {"agree": 6, "disagree": 0}, "mean_difference": -0.04, "mean_absolute_difference_as_percent_of_the_mean_size": 1.8, "mean_absolute_difference_in_changes_between_members_as_percent_of_their_mean_size": 18.2}, "RPBE against r²SCAN+rVV10": {"on_each_member's_sign": {"agree": 6, "disagree": 0}, "on_each_pair's_order": {"agree": 14, "disagree": 0, "too_close_to_tell": 1}, "mean_difference": 0.625, "mean_absolute_difference_as_percent_of_the_mean_size": 25.6, "mean_absolute_difference_in_changes_between_members_as_percent_of_their_mean_size": 17.7}}}]}